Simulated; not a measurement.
{"formula": "CuZn2AlTe4", "space_group": "I-42m", "property": "point defect", "of": {"defect": "Co on Zn's site"}, "method": {"name": "DD-RSH-CAM supercell at one k-point, with the atoms held where r²SCAN+rVV10 left them after a search in PBEsol, and corrected for its size", "program": "VASP 6.6.1, with our DFT code for the band gap and the permittivities, and pydefect 0.10.1 for the correction", "known_error": "Only four levels of V to Ni in semiconductors were checked, which were 0.5 eV from measured ones on average and up to 1.2."}, "notes": ["Charges from +3 to −3 were calculated, in a supercell of 48 atoms whose images lie 11.3 Å apart. There, at one mean-value k-point, away from Γ, VASP relaxed 32 defect structures with PBEsol, and then, with r²SCAN+rVV10, the best at each charge that the defect held. A relaxation stops, often at its first step in the second functional, once it is predicted to gain under 4 meV more in the first or 8 meV in the second, and that gain is counted. One that runs out of steps may have up to 50 meV left. The size correction (after Kumagai and Oba) uses a static permittivity of 10.2 to 10.3 by axis.", "VASP then ran DD-RSH-CAM on four of the defect's structures and on the perfect cell, with the atoms held. Those are the states that were stable in r²SCAN or might become so, and the hybrid hasn't tested any other charge. The valence-band top is the perfect cell's highest level, moved by r²SCAN's step from its k-point to the true top, and the gap of 2.7 eV is DD-RSH-CAM's by our DFT code. These values leave out spin–orbit coupling, which narrows the ground state's gap by 0.18 eV. DD-RSH-CAM's share of exact exchange falls from 100% at short range to 12% at long range, which is the inverse of the crystal's electronic permittivity, and is half way between at 0.4 Å. In our tests DD-RSH-CAM gives Cu₂O its measured gap, but makes those of CuCl, CuBr and CuI 0.5 to 0.8 eV too wide.", "Where Co has a partly filled d or f shell, its levels are less sure, since its structures and spins are r²SCAN's, and a hybrid too can misplace such a shell.", "Only the nearest neighbours are listed, so longer bonds may be left out.", "The remaining notes are on the crystal's structure and ground state.", "r²SCAN+rVV10 puts Cu's and Ag's filled d levels too high, so such a compound's gap is typically 0.6 to 1.1 eV too narrow, and can close.", "With spin–orbit coupling a gap in r²SCAN+rVV10 is usually too narrow, so it needn't be nearer the real one than the gap without."], "values": {"host_band_gap_eV": 2.74, "stable_charges": [0, -1], "transition_levels": [{"charges": "0/-1", "above_valence_band_eV": 2.55, "below_conduction_band_eV": 0.19}]}, "structure": {"cell": {"a": 6.049, "c": 12.053}, "sites": [["Cu", "2a", 0, 0, 0], ["Zn", "4d", 0, 0.5, 0.25], ["Al", "2b", 0, 0, 0.5], ["Te", "8i", 0.2457, 0.2457, 0.1226]], "relaxed_in": "r²SCAN+rVV10", "starting_structure": "a calculated one from the Alexandria database"}, "ground_state": {"method": "r²SCAN+rVV10", "program": "our DFT code", "energy_above_hull_meV_per_atom": 0, "magnetic_order": "none"}, "notes_on_the_results": {"notes": ["As the Fermi level rises through the gap, the defect's charge goes from 0 to −1. (0/−1) lies 2.55 eV above the valence-band top and 0.19 eV below the conduction-band bottom. No positive state was found to be stable in the gap.", "Counting from the valence-band top, the study from r²SCAN+rVV10's energies, in HSE06's gap of 2.3 eV, has (0/−1) at 1.29 eV. That puts (0/−1) 0.97 eV below HSE06's conduction-band bottom.", "At a charge of 0, with three unpaired electrons and 97% of the atoms' spin on one Co, it has 4 Te at 2.59 Å, where Zn had 4 Te at 2.63 Å. At a charge of −1, with two unpaired electrons and 97% of the atoms' spin on one Co, it has 4 Te at 2.56 to 2.59 Å, where Zn had 4 Te at 2.63 Å.", "In DD-RSH-CAM some of the charge is in a band at a charge of +3 and −2, so those are left out."]}, "run_times": {"this_property": ["Our DFT code, r²SCAN DFPT permittivity and Born charges with their ground state (8 atoms, 75 k-points, 7×7×7 k-mesh for the density and further k-points of its own for the field's response): 41 s on 16 vCPUs (AMD EPYC).", "Our DFT code, RPA@r²SCAN dielectric matrix at one q-point with its ground state (8 atoms, 4 k-points, 920 empty bands, 150 eV screening cutoff): 17 s on 16 vCPUs (AMD EPYC).", "Our DFT code, DD-RSH-CAM single point (8 atoms, 75 k-points): 47 s on 16 vCPUs (AMD EPYC).", "Our DFT code, DD-RSH-CAM's screened stand-in single point with band energies (8 atoms, 75 k-points, bands at 4 k-points): 98 s on 16 vCPUs (AMD EPYC).", "Our DFT code, r²SCAN single point, 2 runs (8 atoms): 7 s (75 k-points) and 10 s (200 k-points) on 4 vCPUs (AMD EPYC).", "Our DFT code, r²SCAN single point with band energies, 3 runs (8 atoms, 75 k-points): from 7 s (bands at 13 k-points) to 11 s (bands at 49 k-points) on 4 vCPUs (AMD EPYC), summing to 27 s.", "Our DFT code, HSE06 single point with band energies (8 atoms, 75 k-points, bands at 4 k-points): 73 s on 16 vCPUs (AMD EPYC).", "Our DFT code, r²SCAN DFPT Γ-point phonons, permittivity and Born charges with their ground state (8 atoms, 75 k-points, 7×7×7 k-mesh for the density and further k-points of its own for the field's response): 34 s on 16 vCPUs (AMD EPYC).", "pydefect, finite-size charge corrections, 39 runs: 2 to 4 s each on 4 vCPUs, summing to 99 s.", "Its runs, timed or not, include those on the perfect crystal, and the semilocal search for the defect's structures."]}}